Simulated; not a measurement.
{"formula": "SiB6", "space_group": "Pm-3m", "property": "the elastic constants, and the bulk, shear and Young's moduli, in HSE06", "method": {"name": "small strains in HSE06, starting from the crystal as relaxed in HSE06", "program": "dft", "run_in": "HSE06", "as_run": ["The DFT code strained the relaxed crystal in HSE06. Its stresses aren't corrected for its coarse k-mesh, since r²SCAN may not hold this insulator's state."], "by_quantity": ["elastic constant C₁₁, elastic constant C₁₂, elastic constant C₁₃, elastic constant C₃₃, elastic constant C₄₄, elastic constant C₆₆: HSE06; from a calculation that gave no moduli"], "in_general": "The crystal is relaxed in HSE06, with D3 dispersion if its ground state is in HSE06+D3 or has layers, chains or molecules, and strained slightly along each independent direction, in its magnetic order. Each cell's atoms are relaxed on a coarse k-mesh, and r²SCAN's change of stress on a fine one corrects for that, except in magnetic, correlated or nearly gapless insulators. The moduli are Hill's means at 0 K. The DFT code relaxes the crystal and each strained cell's atoms, and gives the stresses. Our own scripts combine them and fit the constants."}, "notes": ["The DFT code strained the relaxed crystal in HSE06. Its stresses aren't corrected for its coarse k-mesh, since r²SCAN may not hold this insulator's state."], "caution": "Some of these results are doubtful; see the notes after them.", "values": {"bulk_modulus_in_HSE06_in_GPa": null, "shear_modulus_in_HSE06_in_GPa": null, "Young's_modulus_in_HSE06_in_GPa": null}, "structure": {"cell": {"a": 4.114}, "sites": [["Si", "1a", 0, 0, 0], ["B", "6f", 0.2007, 0.5, 0.5]], "relaxed_in": "HSE06", "starting_structure": "a calculated one from the Materials Project"}, "notes_on_the_results": {"notes": ["Elastic constants in GPa (atoms relaxed under strains of about 1%): C₁₁ = 437, C₁₂ = 21.0, C₄₄ = −11.3.", "The crystal is mechanically unstable, and has no moduli: the strain ε₆ lowers its energy."], "on_the_method": {"caveats": ["The crystal is mechanically unstable, and has no moduli: the strain ε₆ lowers its energy.", "This cubic structure comes from an early report, and calculations find it mechanically unstable. Real SiB₆ is a far larger, disordered orthorhombic crystal."]}}, "run_times": {"this_calculation": ["HSE06 relaxation in a fixed cell for the elastic constants, 3 runs (7 atoms, 108 k-points): from 4 s to 15 s (both of those: 3 steps) on 16 vCPUs, summing to 26 s."]}}